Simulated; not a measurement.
{"formula": "CsCeCrO4", "space_group": "Imma", "property": "band gap", "method": {"name": "HSE06, without phonons or spin–orbit coupling", "program": "dft", "known_error": "In our tests on 44 magnetic insulators of 3d metals, HSE06 missed the measured gap, mostly an edge of absorption, by 0.7 eV on average, and was usually too wide."}, "notes": ["The least direct gap is taken within one spin.", "Coordinates of k are in the reciprocal axes of the conventional cell.", "The remaining notes are on the crystal's structure and ground state.", "r²SCAN+U can choose the wrong magnetic order, or give one to a crystal that really has none."], "structure": {"cell": {"a": 6.424, "b": 7.475, "c": 9.435}, "sites": [["Cs", "4e", 0, 0.25, 0.6575], ["Ce", "4a", 0, 0, 0], ["Cr", "4c", 0.25, 0.25, 0.25], ["O", "8h", 0, 0.0792, 0.2327], ["O", "8i", 0.2086, 0.25, 0.0336]], "relaxed_in": "r²SCAN+U (U = 1 eV on Ce and 1 eV on Cr)", "starting_structure": "a calculated one from the Alexandria database"}, "values": {"band_gap_eV": 2.38, "gap_type": "indirect", "valence_top_at": "zone-boundary point k = (0, 0.5, 0.5)", "conduction_bottom_at": "zone-boundary point k = (0, 0, 1)", "least_direct_gap_eV": 2.43, "least_direct_gap_at": "zone-boundary point k = (0, 0.5, 0.5)", "sizes_of_the_largest_moments_within_atomic_spheres_μB": {"Cr": 2.54}}, "ground_state": {"method": "r²SCAN+U", "program": "dft", "energy_above_hull_meV_per_atom": 313, "band_gap_eV": 0.86, "magnetic_order": "ferromagnetic"}, "notes_on_the_results": {"notes": ["Both edges belong to the majority spin."]}, "run_times": {"this_property": ["HSE06 single point with band energies (14 atoms, 45 k-points, bands at 5 k-points, spin-polarised): 3.0 min on 16 vCPUs (Intel Xeon)."]}}